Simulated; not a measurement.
{"formula": "YAuSn", "space_group": "F-43m", "property": "elastic stiffness", "method": {"name": "r²SCAN, from the stresses under strains of about 1% with the atoms relaxed, at 0 K", "program": "dft", "known_error": "In our tests of r²SCAN on semiconductors and insulators without moments, the bulk modulus was typically 6% from the measured one (167 crystals), and the shear modulus 4%, mostly too high (57). The strained cells have tetrahedra with Blöchl's correction."}, "notes": ["The constants are the independent ones, in Voigt's notation.", "The first three moduli are a polycrystal's, as Hill's means of Reuss's and Voigt's bounds, and they give the sound speeds and the Debye temperature. The hydrostatic bulk modulus is a single crystal's, in the limit of zero pressure. The minimum conductivity is Cahill's estimate of what vibrations alone would carry in the same solid fully disordered, at high temperature, and isn't the crystal's.", "An elastically stable crystal can still have unstable vibrations.", "The values leave out spin–orbit coupling.", "The remaining notes are on the crystal's structure and ground state.", "In an intermetallic compound, boride, carbide or silicide of a transition metal, the gap in r²SCAN can be too wide as well as too narrow.", "With spin–orbit coupling a gap in r²SCAN is usually too narrow, so it needn't be nearer the real one than the gap without."], "structure": {"cell": {"a": 6.697}, "sites": [["Y", "4a", 0, 0, 0], ["Au", "4c", 0.25, 0.25, 0.25], ["Sn", "4b", 0.5, 0.5, 0.5]], "relaxed_in": "r²SCAN", "starting_structure": "a calculated one from the Alexandria database"}, "values": {"bulk_modulus_GPa": 89.0, "shear_modulus_GPa": 45.8, "young_modulus_GPa": 117, "poisson_ratio": 0.28, "elastically_stable": true, "elastic_constants_GPa": {"C11": 143, "C12": 61.9, "C44": 49.6}, "density_g_per_cm3": 8.95, "hydrostatic_bulk_modulus_GPa": 89.0, "bulk_modulus_bounds_GPa": [89.0, 89.0], "shear_modulus_bounds_GPa": [45.7, 46.0], "universal_anisotropy_index": 0.04, "bulk_over_shear_modulus": 1.94, "young_moduli_along_x_y_z_GPa": [106, 106, 106], "linear_compressibilities_along_x_y_z_per_TPa": [3.74, 3.74, 3.74], "longitudinal_sound_speed_km_per_s": 4.1, "transverse_sound_speed_km_per_s": 2.26, "mean_sound_speed_km_per_s": 2.52, "debye_temperature_K": 257, "minimum_lattice_thermal_conductivity_W_per_m_K": 0.56}, "ground_state": {"method": "r²SCAN", "program": "dft", "energy_above_hull_meV_per_atom": 0, "magnetic_order": "none"}, "notes_on_the_results": {"notes": ["The remaining notes are on the crystal's structure and ground state.", "Spin–orbit coupling takes the ground state's density of states at the Fermi level from 0.00 to 0.03 per eV per atom."]}, "run_times": {"this_property": ["r²SCAN relaxation in a fixed cell for the elastic constants, 2 runs (3 atoms, 16×16×16 k-mesh, 4 steps): 16 s each on 16 vCPUs (AMD EPYC)."]}}